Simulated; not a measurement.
{"formula": "CsSmSe2", "space_group": "R-3m", "property": "effective masses", "method": {"name": "r²SCAN+rVV10 without spin–orbit coupling or phonons, as the bare bands' conductivity masses, averaged over each edge's carriers at 300 K", "program": "Our DFT code and BoltzTraP2 26.3.1", "known_error": "We have no test with 4f electrons in the core, and in our tests against HSE06 with spin–orbit coupling, r²SCAN's mean masses were 8% off for the electrons of 12 semiconductors and 13% off for the holes of nine, which were mostly too light."}, "notes": ["A carrier's mass is the harmonic mean over directions.", "The distance to the next band is the least at one k-point, among the states within 0.1 eV of the edge.", "Real 4f levels, which are left out, can lie within the gap, and then take the place of a band edge.", "Spin–orbit coupling splits a degenerate valence top, and can make the holes' density-of-states mass lighter.", "Coordinates of k are in the reciprocal axes of the conventional cell.", "The remaining notes are on the crystal's structure and ground state.", "Sm is calculated as trivalent, with its 4f electrons held in the core, so their moment and levels are left out. Its PAW file is pslibrary's, regenerated with an added f projector that was set by agreement with VASP.", "Sm's empty 4f level may really lie below the conduction band, and narrow the gap.", "The gap in r²SCAN+rVV10 is usually too narrow, unless a real 4f level lies inside it."], "structure": {"cell": {"a": 4.29, "c": 25.001}, "sites": [["Cs", "3a", 0, 0, 0], ["Sm", "3b", 0, 0, 0.5], ["Se", "6c", 0, 0, 0.23]], "relaxed_in": "r²SCAN+rVV10", "starting_structure": "a calculated one, made by putting other elements into a structure from the Materials Project or the Crystallography Open Database and relaxing it with the learned potential PET-OMat"}, "values": {"electron_mass_mₑ": 0.48, "electron_masses_by_direction_mₑ": {"in the ab plane": 0.44, "along c": 0.59}, "electron_density_of_states_mass_mₑ": 1.2, "effective_density_of_conduction_states_at_300_K_per_cm3": 3.3e+19, "conduction_bottom_at": "zone-boundary point k = (0, 0.5, 1)", "distance_to_the_next_conduction_band_eV": 2.14, "hole_mass_mₑ": 0.75, "hole_masses_by_direction_mₑ": {"in the ab plane": 0.54, "along c": 3.6}, "hole_density_of_states_mass_mₑ": 1.5, "effective_density_of_valence_states_at_300_K_per_cm3": 4.7e+19, "valence_top_at": "Γ", "distance_to_the_next_valence_band_eV": 0.0}, "ground_state": {"method": "r²SCAN+rVV10", "program": "our DFT code", "energy_above_hull_meV_per_atom": 0, "magnetic_order_without_4f_moments": "none"}, "notes_on_the_results": {"notes": ["Two bands meet at the valence top, to within 5 meV."]}, "run_times": {"this_property": ["Our DFT code, r²SCAN+rVV10 single point with band energies, 4 runs (4 atoms, 81 k-points): from 12 s (bands at 50 k-points) to 27 s (bands at 234 k-points) on 4 vCPUs (Intel Xeon), summing to 85 s.", "Our DFT code, r²SCAN+rVV10 single point with band energies, 2 runs (4 atoms, 81 k-points, bands at 320 k-points): 11 to 13 s each on 16 vCPUs (Intel Xeon).", "BoltzTraP2, band interpolation and Boltzmann transport (4 atoms, 4 bands, 754 irreducible k-points): 28 s on 4 vCPUs (AMD EPYC).", "Together these used 14 vCPU-minutes."]}}